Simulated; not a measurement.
{"material": "amorphous SiO₂/largely crystalline HfO₂ with an oxide layer of 75% Te and 25% La", "family": "dipole layers between amorphous silica and largely crystalline hafnia", "design": {"dopant": "Te", "codopant": "La", "share": 25}, "added_cations_1e14_per_cm2": {"La": 1.81, "Te": 5.44}, "method": "Learned potentials made this structure. NEP89 quenched the two films, and PET-MAD relaxed them, and then, with every mass set to 25 u, melted the middle of the stack at 5000 K, held it at 3200 K for 4.5 ps, cooled it to 1400 K in 9 ps and then to 100 K, and relaxed it. r²SCAN at 500 eV (PAW, Γ point, dipole correction) then relaxed it for up to 12 steps, towards 0.12 eV/Å. Atoms tagged 0 stayed where the potentials put them, and those tagged 2 moved as one body. The undoped stacks' and crystalline oxides' values were calculated beforehand in the DFT code, with the same PAW files. A threshold shift is the vacuum step of a blank, which is the same stack with a layer of HfO₂, less this stack's.", "check_against_measurements": "This method missed its check: for six elements, differences between mean shifts were 0.32 V off, where 0.25 was allowed and predicting no change gives 0.44. That supports a large change's direction, and not its size. The other quantities are unchecked. No measured shift was compared for Te.", "limits": "There is no silicon channel, gate metal or fixed charge, and the layer was put at the interface by hand. The potentials have no explicit long-range electrostatics. PET-MAD's energies favour large dipoles more than r²SCAN's do, so it probably exaggerates differences between layers. The slab's free faces can set its gap. The melt's height is fixed by an assumed volume for each oxide, which the added thickness mostly repeats.", "note": "This is one small glass. Its step scatters from glass to glass by 0.6 to 1.2 V, depending on the layer, so only the mean of many is a prediction. A state's shares are as the DFT code divides it among the atoms, and another division would give other shares.", "zero_of_the_shifts": "The blank only adds HfO₂ to HfO₂, which should shift nothing, yet its vacuum step lies 0.26 ± 0.05 V from that of the stack with no layer, for an unknown cause. So the zero of these shifts is unsure by about that much, and those from the blank were mostly more negative than the measured ones.", "threshold_shift_of_all_cells_V": {"mean": -0.716, "standard_error": 0.081, "cells": 128, "mean_from_the_stack_with_no_layer": -0.451}, "r2SCAN": {"vacuum_step_hafnia_less_silica_eV": -0.67, "slab_gap_eV": 3.305, "highest_filled_state_shares": {"Si": 0.0, "O": 0.93, "Hf": 0.05, "Te": 0.02, "La": 0.0}, "lowest_empty_state_shares": {"Si": 0.04, "O": 0.45, "Hf": 0.0, "Te": 0.5, "La": 0.0}, "threshold_shift_V": -0.87, "largest_force_left_eV_per_angstrom": 0.229, "dopants": {"La": {"effective_coordination_number": 5.69, "oxygen_bond_angstrom": 2.475, "share_of_its_oxygens_on_Si": 0.08, "share_of_its_oxygens_on_Hf": 0.77}, "Te": {"effective_coordination_number": 3.34, "oxygen_bond_angstrom": 1.924, "share_of_its_oxygens_on_Si": 0.36, "share_of_its_oxygens_on_Hf": 0.5}}, "Si_O_Si_bridges": 41, "oxygens_on_one_Si": 14, "O_O_bonds": 0}, "structure_from_the_learned_potentials": {"cell_angstrom": [10.5, 10.5, 30.0], "elements": "Si O Si O O O O Si Si Si O Si Si O O O O O Si O O O Si Si O O Si O O Si Si O Si O O O O O Si O O Si O O O O O Si Si O O O O Si Si O O O O O O Si Si O O O O Si O Si O O O Hf Hf O Hf Hf O Hf Hf O O O O O O O O O Hf Hf Hf O O O O O O O Hf Hf Hf Hf O O O O Hf O O O Hf O O Hf O O O O O Hf O O O O O Hf O O O O Hf O Hf Hf Hf Hf O O O O O Hf Te Te O O O O Te O La O O O O Te O O La O Te Te O O O", "tags": "11111001000011011001110101010110000100111000010100101100000111001011101122211121121121111122211112121112121211111212221211212212111211111211122111111111111111111111111", "positions_angstrom": [[2.92, 0.402, 13.779], [7.987, 6.91, 12.376], [0.602, 6.811, 9.971], [1.959, 3.117, 11.422], [7.017, 0.576, 9.324], [4.228, 0.771, 5.956], [3.615, 0.023, 8.311], [6.328, 6.7, 9.602], [8.544, 1.323, 6.072], [1.654, 8.799, 6.576], [7.317, 7.693, 6.053], [6.32, 3.353, 6.108], [7.304, 8.287, 11.838], [7.475, 2.959, 10.026], [10.498, 6.438, 8.497], [6.152, 8.728, 12.857], [6.847, 8.067, 10.3], [3.289, 8.769, 6.407], [4.272, 9.977, 6.926], [3.54, 1.063, 12.424], [8.634, 1.931, 12.421], [6.07, 1.413, 12.562], [1.027, 1.058, 5.788], [6.384, 2.076, 9.174], [3.034, 5.487, 7.973], [3.478, 5.151, 10.582], [7.544, 6.204, 6.696], [8.337, 9.561, 11.757], [8.376, 9.32, 7.936], [3.073, 4.227, 11.818], [7.312, 5.43, 12.139], [3.107, 3.1, 7.082], [0.102, 6.146, 6.918], [7.594, 2.522, 5.524], [7.888, 10.376, 5.656], [8.586, 4.463, 11.777], [9.104, 5.886, 6.389], [1.35, 9.315, 8.118], [1.14, 2.604, 10.135], [9.726, 0.107, 9.865], [0.54, 5.653, 11.108], [2.081, 4.222, 7.618], [1.308, 1.248, 7.393], [0.946, 4.78, 6.61], [2.177, 1.953, 5.009], [10.077, 2.697, 10.473], [8.712, 1.345, 7.717], [4.759, 1.933, 11.779], [7.343, 9.203, 6.656], [6.665, 4.953, 6.116], [9.341, 4.914, 14.758], [1.139, 9.95, 5.529], [5.036, 1.984, 10.158], [3.372, 6.214, 9.38], [8.544, 0.18, 8.84], [5.803, 9.532, 7.048], [6.145, 2.661, 7.587], [0.892, 7.412, 6.268], [7.179, 6.339, 8.275], [6.422, 5.562, 10.765], [1.386, 3.634, 8.938], [8.645, 2.971, 11.149], [2.012, 0.276, 8.504], [4.918, 3.121, 5.271], [2.165, 7.23, 9.771], [10.025, 1.533, 5.427], [1.711, 1.078, 9.88], [0.279, 10.018, 14.621], [4.78, 6.957, 9.201], [3.613, 2.255, 5.782], [3.394, 0.885, 15.277], [4.422, 3.447, 12.239], [2.112, 9.712, 23.142], [9.118, 8.041, 24.272], [0.379, 5.604, 22.664], [9.17, 7.635, 18.472], [9.088, 2.711, 22.026], [9.428, 1.014, 17.213], [9.127, 4.615, 23.169], [4.932, 8.692, 14.46], [6.032, 8.268, 20.764], [7.368, 6.796, 24.4], [7.332, 0.909, 17.752], [3.944, 8.962, 20.882], [5.616, 1.648, 23.846], [9.363, 2.926, 17.0], [3.729, 6.259, 20.808], [5.254, 2.982, 16.76], [1.288, 0.544, 13.805], [5.128, 5.101, 18.811], [3.859, 0.313, 23.679], [7.36, 0.312, 23.69], [5.615, 8.049, 24.265], [2.967, 7.08, 18.416], [3.832, 3.675, 21.686], [4.58, 6.714, 14.483], [2.196, 1.584, 20.233], [3.87, 9.235, 24.982], [0.507, 6.101, 17.125], [9.118, 1.645, 23.862], [7.708, 0.552, 19.875], [0.688, 0.222, 19.862], [3.97, 0.386, 19.988], [3.878, 5.607, 22.662], [9.117, 2.181, 19.99], [2.117, 1.649, 23.844], [5.78, 7.817, 18.89], [2.107, 7.142, 22.465], [5.705, 1.114, 16.607], [4.006, 1.137, 21.892], [5.865, 10.247, 19.904], [4.123, 0.867, 17.885], [2.14, 2.682, 22.059], [5.629, 4.621, 23.159], [7.44, 6.597, 20.795], [0.357, 0.311, 23.689], [5.609, 7.141, 22.46], [3.868, 6.794, 24.403], [7.367, 3.739, 21.607], [0.364, 9.231, 24.991], [2.391, 9.738, 18.996], [2.569, 10.313, 16.975], [7.358, 9.234, 24.991], [0.26, 6.132, 20.607], [2.128, 4.619, 23.161], [0.369, 6.79, 24.409], [5.161, 2.313, 19.902], [7.383, 5.605, 22.662], [0.396, 3.642, 21.532], [3.8, 8.825, 16.281], [9.392, 10.349, 18.925], [5.617, 9.714, 23.13], [8.076, 4.018, 15.825], [7.902, 9.184, 20.756], [9.275, 7.651, 20.471], [4.207, 3.412, 18.473], [5.608, 2.769, 22.033], [2.114, 8.044, 24.271], [6.422, 5.248, 15.967], [0.552, 8.82, 20.58], [0.258, 0.999, 21.796], [9.121, 7.138, 22.464], [9.112, 9.708, 23.145], [2.468, 7.704, 20.389], [10.242, 9.676, 11.539], [7.511, 0.86, 13.649], [10.1, 9.095, 13.493], [3.304, 9.32, 13.613], [8.495, 5.236, 17.491], [9.569, 0.332, 15.35], [0.382, 5.147, 13.058], [6.04, 10.291, 15.109], [2.22, 6.935, 15.702], [0.691, 6.733, 13.914], [1.128, 9.272, 15.799], [10.221, 8.026, 10.612], [2.295, 3.78, 18.604], [9.284, 6.798, 16.811], [6.582, 4.854, 13.418], [7.244, 2.172, 15.047], [0.189, 4.192, 18.944], [3.599, 5.11, 16.324], [4.764, 6.659, 17.807], [4.945, 4.822, 14.873], [7.365, 1.223, 21.818], [0.891, 0.91, 17.711], [2.448, 4.98, 13.117]]}, "structure_after_r2SCAN": {"cell_angstrom": [10.5, 10.5, 30.0], "elements": "Si O Si O O O O Si Si Si O Si Si O O O O O Si O O O Si Si O O Si O O Si Si O Si O O O O O Si O O Si O O O O O Si Si O O O O Si Si O O O O O O Si Si O O O O Si O Si O O O Hf Hf O Hf Hf O Hf Hf O O O O O O O O O Hf Hf Hf O O O O O O O Hf Hf Hf Hf O O O O Hf O O O Hf O O Hf O O O O O Hf O O O O O Hf O O O O Hf O Hf Hf Hf Hf O O O O O Hf Te Te O O O O Te O La O O O O Te O O La O Te Te O O O", "tags": "11111001000011011001110101010110000100111000010100101100000111001011101122211121121121111122211112121112121211111212221211212212111211111211122111111111111111111111111", "positions_angstrom": [[2.886, 0.623, 13.475], [7.957, 7.088, 12.337], [0.648, 6.833, 9.933], [2.038, 3.191, 11.409], [7.057, 0.626, 9.374], [4.228, 0.771, 5.956], [3.615, 0.023, 8.311], [6.325, 6.764, 9.583], [8.544, 1.323, 6.072], [1.654, 8.799, 6.576], [7.317, 7.693, 6.053], [6.32, 3.353, 6.108], [7.315, 8.456, 11.739], [7.562, 3.061, 9.918], [10.498, 6.438, 8.497], [6.201, 9.016, 12.734], [6.825, 8.164, 10.222], [3.289, 8.769, 6.407], [4.272, 9.977, 6.926], [3.596, 1.138, 12.117], [8.639, 2.281, 12.402], [6.135, 1.472, 12.404], [1.027, 1.058, 5.788], [6.459, 2.138, 9.139], [3.034, 5.487, 7.973], [3.54, 5.213, 10.549], [7.544, 6.204, 6.696], [8.412, 9.659, 11.606], [8.376, 9.32, 7.936], [3.162, 4.299, 11.801], [7.471, 5.554, 12.054], [3.107, 3.1, 7.082], [0.102, 6.146, 6.918], [7.594, 2.522, 5.524], [7.888, 10.376, 5.656], [8.76, 4.725, 11.466], [9.104, 5.886, 6.389], [1.35, 9.315, 8.118], [1.213, 2.628, 10.148], [9.81, 0.106, 9.777], [0.687, 5.657, 11.038], [2.081, 4.222, 7.618], [1.308, 1.248, 7.393], [0.946, 4.78, 6.61], [2.177, 1.953, 5.009], [10.146, 2.689, 10.445], [8.712, 1.345, 7.717], [4.842, 2.045, 11.644], [7.343, 9.203, 6.656], [6.665, 4.953, 6.116], [9.441, 5.575, 14.384], [1.139, 9.95, 5.529], [5.088, 2.136, 10.039], [3.392, 6.258, 9.346], [8.544, 0.18, 8.84], [5.803, 9.532, 7.048], [6.145, 2.661, 7.587], [0.892, 7.412, 6.268], [7.179, 6.339, 8.275], [6.423, 5.67, 10.79], [1.411, 3.644, 8.936], [8.736, 3.16, 11.029], [2.012, 0.276, 8.504], [4.918, 3.121, 5.271], [2.195, 7.296, 9.71], [10.025, 1.533, 5.427], [1.758, 1.101, 9.875], [0.299, 10.378, 14.421], [4.791, 7.006, 9.136], [3.613, 2.255, 5.782], [3.341, 1.268, 14.894], [4.528, 3.528, 12.197], [2.376, 10.367, 22.763], [9.382, 8.696, 23.893], [0.643, 6.259, 22.285], [9.297, 8.144, 18.122], [9.36, 3.357, 21.66], [9.619, 1.67, 16.903], [9.391, 5.27, 22.79], [4.965, 9.07, 14.303], [6.231, 8.869, 20.375], [7.632, 7.451, 24.021], [7.561, 1.575, 17.48], [4.183, 9.633, 20.554], [5.88, 2.304, 23.467], [9.492, 3.526, 16.445], [4.053, 7.0, 20.451], [5.31, 3.507, 16.288], [1.256, 0.781, 13.428], [5.244, 5.638, 18.493], [4.123, 0.968, 23.3], [7.624, 0.968, 23.312], [5.879, 8.704, 23.886], [3.083, 7.64, 18.123], [4.095, 4.348, 21.289], [4.574, 7.115, 14.328], [2.443, 2.198, 19.89], [4.134, 9.89, 24.603], [0.54, 6.645, 16.72], [9.382, 2.3, 23.483], [7.93, 1.138, 19.538], [0.879, 0.883, 19.525], [4.199, 1.018, 19.634], [4.143, 6.262, 22.283], [9.436, 2.788, 19.563], [2.381, 2.304, 23.465], [5.937, 8.392, 18.493], [2.371, 7.797, 22.086], [5.945, 1.644, 16.356], [4.285, 1.817, 21.521], [6.091, 10.842, 19.464], [4.254, 1.46, 17.513], [2.41, 3.345, 21.677], [5.893, 5.276, 22.78], [7.678, 7.223, 20.422], [0.622, 0.966, 23.31], [5.873, 7.796, 22.081], [4.132, 7.449, 24.024], [7.639, 4.382, 21.217], [0.628, 9.886, 24.612], [2.578, 10.332, 18.707], [2.698, 10.853, 16.684], [7.622, 9.889, 24.612], [0.492, 6.789, 20.234], [2.392, 5.274, 22.782], [0.633, 7.445, 24.03], [5.345, 2.931, 19.466], [7.647, 6.26, 22.283], [0.65, 4.296, 21.166], [3.865, 9.293, 16.081], [9.598, 10.916, 18.592], [5.881, 10.369, 22.751], [8.089, 4.563, 15.297], [8.094, 9.795, 20.431], [9.507, 8.312, 20.107], [4.273, 3.996, 18.077], [5.865, 3.428, 21.65], [2.378, 8.699, 23.892], [6.446, 5.755, 15.68], [0.75, 9.484, 20.268], [0.48, 1.674, 21.433], [9.385, 7.793, 22.085], [9.376, 10.363, 22.766], [2.685, 8.389, 20.057], [10.309, 9.652, 11.44], [7.594, 1.102, 13.53], [10.06, 9.328, 13.459], [3.261, 9.526, 13.453], [8.528, 5.779, 17.023], [9.661, 0.802, 15.116], [0.52, 5.331, 12.982], [6.111, 10.649, 15.015], [2.273, 7.447, 15.388], [0.948, 7.033, 13.501], [1.202, 9.733, 15.61], [10.193, 7.98, 10.578], [2.401, 4.409, 18.378], [9.318, 7.352, 16.445], [6.996, 4.788, 13.368], [7.32, 2.484, 14.845], [0.297, 4.84, 18.598], [3.623, 5.46, 16.176], [4.865, 7.212, 17.538], [4.902, 5.173, 14.776], [7.622, 1.884, 21.434], [1.08, 1.54, 17.384], [2.599, 5.074, 13.098]]}, "run_times": ["melt and quench of 2 cells with the learned potential PET-MAD, 64 runs (167 atoms): 2,096 to 5,328 s each on 4 vCPUs (AMD EPYC, Intel Xeon).", "r²SCAN relaxation, 128 runs (167 atoms): 142 to 1,165 s each on 16 vCPUs (AMD EPYC, Intel Xeon).", "HSE06 single point, 4 runs (167 atoms): 651 to 1,505 s each on 16 vCPUs (AMD EPYC, Intel Xeon)."]}